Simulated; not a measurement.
{"formula": "MgIr3Al2", "space_group": "P4/mmm", "property": "Mössbauer parameters", "of": {"nucleus": "193Ir"}, "method": {"name": "r²SCAN", "program": "dft", "known_error": "These runs use's own PAW data, which differ from the ground state's."}, "notes": ["Spin–orbit coupling is left out, which can move the gradients at and beside Ir. In our tests it moved some heavy elements' by next to nothing, and Bi's in Bi₂Se₃ by over half."], "values": {"sites": {"Ir1": {"isomer_shift_mm_per_s": -0.51, "quadrupole_splitting_mm_per_s": -1.02, "Vzz_1e21_V_per_m2": -6.64, "asymmetry": 0, "Vzz_axis": "along c (towards a neighbouring Ir)"}, "Ir2": {"isomer_shift_mm_per_s": -0.32, "quadrupole_splitting_mm_per_s": 0.92, "Vzz_1e21_V_per_m2": 5.99, "asymmetry": 0, "Vzz_axis": "along c"}}, "mean_isomer_shift_mm_per_s": -0.39}, "structure": {"cell": {"a": 3.008, "c": 9.144}, "sites": [["Mg", "1a", 0, 0, 0], ["Ir", "1d", 0.5, 0.5, 0.5], ["Ir", "2h", 0.5, 0.5, 0.1789], ["Al", "2g", 0, 0, 0.3323]], "relaxed_in": "r²SCAN", "starting_structure": "a calculated one from the Alexandria database"}, "ground_state": {"method": "r²SCAN", "program": "dft", "energy_above_hull_meV_per_atom": 5, "magnetic_order": "none"}, "notes_on_the_results": {"notes": ["The parameters are for atoms at rest. Velocities are for the γ ray of 73 keV. The splitting has the sign of eQVzz, for the ground level's tabulated quadrupole moment Q of +751 mb (Stone, IAEA, INDC(NDS)-0833, 2021). A site's number counts its element's sites in the structure's order.", "By Löwdin's projections in the DFT code, Ir1's d orbitals hold 8.18 electrons, and dxy + dx²−y² − (dxz + dyz)/2 − dz² is −0.02, with z along the axis of Vzz; Ir2's d orbitals hold 8.37 electrons, and dxy + dx²−y² − (dxz + dyz)/2 − dz² is −0.02, with z along the axis of Vzz. These counts move charge from anions to cations, so they compare only between sites with like neighbours, and to about 0.03 electron. A positive imbalance makes Vzz more positive, but uneven p orbitals, which aren't counted, often outweigh it.", "The isomer shift is against Ir metal, from the density at the nucleus by a straight line that is fitted to the measured shifts of 7 sites. So few sites make the known error itself unsure, and five of them are complex ions, which we calculated in salts of our own choice.", "The remaining notes are on the crystal's structure and ground state.", "The crystal lies 5 meV per atom above another structure of this formula, one built by analogy with a form of Sc₂MgIr₃, in space group Cmmm."]}, "run_times": {"this_property": ["r²SCAN single point with electric field gradients (6 atoms, 4,704 k-points): 70 s on 4 vCPUs (Intel Xeon).", "r²SCAN single point with electric field gradients on a coarser k-mesh as a check (6 atoms, 2,250 k-points): 14 s on 4 vCPUs (Intel Xeon).", "r²SCAN single point (6 atoms, 1,024 k-points): 11 s on 4 vCPUs (AMD EPYC).", "Together these used 6.3 vCPU-minutes."]}}